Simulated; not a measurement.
{"formula": "Sr3Cu3(PO4)4", "space_group": "P2_1/c", "property": "relaxed structure and formation energy", "method": {"name": "r²SCAN", "program": "dft", "known_error": "On oxides and halides in our tests, it missed measured formation enthalpies by 0.07 eV per atom and volumes by 1% on average. Its competing phases and elements may have used any of our builds. Put on one zero, their energies agreed within 0.13 meV per atom in nine of ten, but about one magnetic run in fifty ended in another state."}, "notes": ["A learned potential took the relaxation's first steps, and DFT finished it. No distortion of lower symmetry was looked for, except any that an order of spins or orbitals brings, so the crystal may be unstable against one.", "The hull is built from a list of measured and predicted phases of these elements, in the same method. Most of those were relaxed by a learned potential and then loosely by DFT, which in a few left the potential's cell as it was.", "In our tests the cohesive energies of 22 transition metals missed by 0.4 eV per atom on average, and a compound carries its elements' errors in proportion.", "A label such as Sr1 counts that element's sites, in the structure's order.", "The formation energy is relative to fcc Sr (ferromagnetic in r²SCAN, unlike the real metal; the moments lower that metal by about 8 meV per Sr atom), fcc Cu, black P (measured enthalpies usually start from red P or else from white P, which lies higher) and O₂ molecules.", "r²SCAN can choose the wrong magnetic order, or give one to a crystal that really has none."], "caution": "Some of these results are doubtful; see the notes after them.", "structure": {"cell": {"a": 9.23, "b": 4.936, "c": 17.338, "beta": 119.78}, "sites": [["Sr", "2a", 0, 0, 0], ["Sr", "4e", 0.3067, 0.034, 0.2638], ["Cu", "2d", 0.5, 0, 0.5], ["Cu", "4e", 0.2061, 0.5349, 0.3789], ["P", "4e", 0.0333, 0.5234, 0.1637], ["P", "4e", 0.4387, 0.5115, 0.5871], ["O", "4e", 0.0213, 0.6698, 0.6439], ["O", "4e", 0.0935, 0.1322, 0.6094], ["O", "4e", 0.1364, 0.5752, 0.85], ["O", "4e", 0.1749, 0.0165, 0.7625], ["O", "4e", 0.2697, 0.5674, 0.5036], ["O", "4e", 0.4256, 0.1904, 0.9191], ["O", "4e", 0.4358, 0.5888, 0.6709], ["O", "4e", 0.4928, 0.212, 0.5922]], "relaxed_in": "r²SCAN", "before_relaxation": {"source": "a calculated one from the Materials Project", "space_group": "P2_1/c", "cell": {"a": 9.357, "b": 5.017, "c": 17.444, "beta": 119.55}, "sites": [["Sr", "2a", 0, 0, 0], ["Sr", "4e", 0.3059, 0.0348, 0.2639], ["Cu", "2d", 0.5, 0, 0.5], ["Cu", "4e", 0.2061, 0.5364, 0.379], ["P", "4e", 0.0331, 0.5206, 0.1631], ["P", "4e", 0.4387, 0.5099, 0.5877], ["O", "4e", 0.0228, 0.6755, 0.6434], ["O", "4e", 0.0928, 0.1362, 0.609], ["O", "4e", 0.1362, 0.5759, 0.8506], ["O", "4e", 0.1736, 0.0205, 0.7618], ["O", "4e", 0.2697, 0.5603, 0.5047], ["O", "4e", 0.4279, 0.1917, 0.9185], ["O", "4e", 0.4348, 0.5854, 0.6716], ["O", "4e", 0.496, 0.2141, 0.5938]]}}, "values": {"formation_energy_eV_per_atom": -2.43, "energy_above_hull_meV_per_atom": 6, "cohesive_energy_eV_per_atom": 5.36, "band_gap_eV": 1.35, "gap_is_direct": false, "least_direct_gap_eV": 1.44, "density_g_per_cm3": 4.04, "volume_Å3_per_atom": 13.18, "magnetic_order": "ferrimagnetic", "kind_of_order_is_decided_in_this_method": false, "net_moment_μB_per_formula_unit": 1.0, "dimensions_of_bonding": 3, "is_polar": false, "nearest_neighbours_Å": {"P–O": 1.52, "Cu–O": 1.91, "Sr–O": 2.45}, "neighbours": {"Sr1": "6 O (2 at 2.45, 2 at 2.48 and 2 at 2.54 Å)", "Sr2": "9 O at 2.51 to 2.97 Å", "Cu1": "4 O (2 at 1.94 and 2 at 1.95 Å) [CuO₄ square]", "Cu2": "5 O at 1.91 to 2.18 Å [1 more O at 2.85 Å]", "P1 and P2": "4 O at 1.52 to 1.58 Å", "O1": "1 P at 1.54 Å, 1 Cu at 2.18 Å (P–O–Cu 117°) and 2 Sr at 2.54 and 2.61 Å", "O2": "1 P at 1.52 Å and 2 Sr at 2.45 and 2.92 Å", "O3, O5 and O8": "1 P at 1.54 to 1.55 Å, 1 Cu at 1.94 to 2.01 Å (P–O–Cu 121 to 130°) and 1 Sr at 2.48 to 2.71 Å", "O4": "1 P at 1.57 Å, 1 Cu at 1.91 Å (P–O–Cu 138°) and 2 Sr at 2.53 and 2.97 Å", "O6": "1 P at 1.58 Å, 2 Cu at 1.95 and 2.10 Å and 1 Sr at 2.72 Å", "O7": "1 P at 1.52 Å and 2 Sr at 2.51 and 2.78 Å"}, "shortest_distances_of_other_pairs_Å": {"Sr–P": 3.3, "Cu–Cu": 3.37, "Sr–Cu": 3.47}, "lowest_mixture_of_other_formulas": [{"formula": "Sr2Cu(PO4)2", "space_group": "C2/m", "share_of_atoms": 0.5, "formation_energy_eV_per_atom": -2.686, "structure_is_from": "the Materials Project"}, {"formula": "SrCuP2O7", "space_group": "P2_1/c", "share_of_atoms": 0.423, "formation_energy_eV_per_atom": -2.443, "structure_is_from": "the Materials Project"}, {"formula": "CuO", "space_group": "C2/c", "share_of_atoms": 0.077, "formation_energy_eV_per_atom": -0.771, "structure_is_from": "the Materials Project"}], "energy_above_that_mixture_meV_per_atom": 6}, "notes_on_the_results": {"notes": ["Through its 6 O, Sr1 shares edges with 2 Sr and 2 Cu, and corners with 6 P. Through its 9 O, Sr2 shares edges with 1 Sr, 3 Cu and 3 P, and corners with 4 Sr, 1 Cu and 3 P. Through its 4 O, Cu1 shares edges with 2 Sr, and corners with 2 Cu (Cu–O–Cu 126°) and 4 P. Through its 5 O, Cu2 shares edges with 3 Sr, and corners with 1 Sr, 1 Cu (Cu–O–Cu 126°) and 5 P. Through its 4 O, P1 shares edges with 2 Sr, and corners with 3 Sr and 3 Cu. Through its 4 O, P2 shares an edge with 1 Sr, and corners with 3 Sr and 4 Cu.", "Another structure of this formula, one from the Materials Project in space group C2/c, is level with the crystal, and has nearly the same volume.", "The relaxed crystal is itself among the listed phases, one from the Materials Project, and the Materials Project or the COD lists a sample in its space group.", "The magnetic order is undecided, since the lowest states are too close to rank with confidence.", "The band gap is indirect, from the zone-boundary point k = (0, 0.5, 0.5) to the zone-boundary point k = (0.5, 0, 0). Both edges of the gap belong to the minority spin. The least direct gap within one spin lies at the zone-boundary point k = (0, 0.5, 0). Here k is in the reciprocal axes of the conventional cell.", "Without a U, the gap in r²SCAN of a compound with moments on an open d shell can be several times too narrow."]}, "run_times": {"relaxation_and_ground_state": ["The learned potential PET-MAD, first guess at the structure, which DFT may not use (52 atoms): 32 s on 4 vCPUs (AMD EPYC).", "r²SCAN single point, 27 runs: from 11 s (52 atoms, 16 k-points, light settings) to 90 s (104 atoms, 32 k-points, spin-polarised) on 16 vCPUs, summing to 16 min.", "r²SCAN relaxation, 3 runs (spin-polarised): from 36 s (52 atoms, 16 k-points, 5 steps) to 1.7 min (104 atoms, 15 k-points, 5 steps) on 16 vCPUs (AMD EPYC), summing to 3.4 min.", "r²SCAN single point with band energies, 2 runs (52 atoms, 64 k-points, spin-polarised): 2.0 min (bands at 41 k-points) and 2.0 min (bands at 42 k-points) on 16 vCPUs (AMD EPYC).", "Together these used 6.2 vCPU-hours."]}}